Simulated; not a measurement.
{"formula": "C12H6F2N2O4Zn", "space_group": "Fdd2", "property": "one free layer's structure and bands, and the energy to peel it off the crystal", "method": {"name": "r²SCAN+rVV10, with HSE06 for the gap that is marked so", "program": "dft", "known_error": "In our tests its exfoliation energies lay within the wide scatter of measurements for three crystals and 35% under the one measurement for a fourth, the gaps of 11 monolayers were on average a fifth narrower than tunnelling spectra give on a substrate (which itself narrows them), and the ionisation energies of three dichalcogenides were within 0.15 eV of the usual values on a substrate, so that with the narrow gaps their affinities came out 0.4 to 0.6 eV too large, while wide-gap BN's ionisation energy was 1.5 eV too small. Those tests were all without HSE06."}, "notes": ["Here k is in the reciprocal vectors of the layer's cell.", "The layer's values leave out spin–orbit coupling.", "The shortest contact between the crystal's layers is O–H.", "The layer was relaxed with about 14 Å of vacuum between its images, keeping its symmetry, and wasn't tested for distortions or unstable vibrations. Its cell is converged to about 0.3% by its stress, with any steps made between relaxations in fixed cells.", "The space group and the ground state are the bulk crystal's, as are the sizes of the errors in the later notes, though their warnings about the method hold for the layer too.", "The remaining notes are on the crystal's structure and ground state.", "The gap in r²SCAN+rVV10 is typically 20 to 30% too narrow, by our tests."], "caution": "Some of these results are doubtful; see the notes after them.", "values": {"exfoliation_energy_meV_per_Å2": 18.7, "exfoliation_energy_meV_per_atom": 40, "layer_band_gap_eV": 3.34, "layer_gap_is_direct": null, "layer_least_direct_gap_eV": 3.34, "layer_least_direct_gap_at": "k = (0.5, −0.5)", "layer_band_gap_hse06_eV": 4.64, "layer_ionisation_energy_eV": 6.34, "layer_electron_affinity_eV": 3.0, "layer_magnetic_order": "none", "layer_thickness_between_outermost_nuclei_Å": 8.75, "layer_strain_when_freed_percent": {"least": -1.4, "greatest": 2.6}, "layer_spacing_in_the_crystal_Å": 4.97, "shortest_contact_between_layers_Å": 2.28}, "structure": {"free_layer": {"layer_group_in_its_standard_setting": "c211", "cell": {"a": 7.737, "b": 7.737, "gamma": 103.39}, "columns": ["element", "x", "y", "height_Å"], "atoms": [["Zn", 0.9732, 0.9732, 0.0], ["C", 0.1387, 0.3549, -3.154], ["C", 0.1119, 0.5141, -2.682], ["C", 0.0976, 0.2025, -2.383], ["C", 0.041, 0.5152, -1.405], ["C", 0.0092, 0.683, -0.823], ["C", 0.002, 0.3583, -0.672], ["C", 0.3583, 0.002, 0.672], ["C", 0.683, 0.0092, 0.823], ["C", 0.5152, 0.041, 1.405], ["C", 0.2025, 0.0976, 2.383], ["C", 0.5141, 0.1119, 2.682], ["C", 0.3549, 0.1387, 3.154], ["O", 0.056, 0.8242, -1.514], ["O", 0.6818, 0.9409, -0.311], ["O", 0.9409, 0.6818, 0.311], ["O", 0.8242, 0.056, 1.514], ["N", 0.0303, 0.206, -1.154], ["N", 0.206, 0.0303, 1.154], ["H", 0.1444, 0.6343, -3.274], ["H", 0.1178, 0.0766, -2.742], ["H", 0.3553, 0.947, -0.326], ["H", 0.947, 0.3553, 0.326], ["H", 0.0766, 0.1178, 2.742], ["H", 0.6343, 0.1444, 3.274], ["F", 0.2059, 0.3458, -4.377], ["F", 0.3458, 0.2059, 4.377]], "relaxed_in": "r²SCAN+rVV10"}, "bulk_crystal": {"cell": {"a": 12.309, "b": 19.876, "c": 9.353}, "sites": [["Zn", "8a", 0, 0, 0.0008], ["C", "16b", 0, 0.1771, 0.5308], ["C", "16b", 0.0215, 0.1091, 0.5507], ["C", "16b", 0.0688, 0.2152, 0.4452], ["C", "16b", 0.0711, 0.3736, 0.6486], ["C", "16b", 0.0945, 0.2899, 0.1017], ["C", "16b", 0.1108, 0.0834, 0.4799], ["O", "16b", 0.1072, 0.0728, 0.9497], ["O", "16b", 0.1223, 0.2319, 0.0653], ["N", "16b", 0.0931, 0.4393, 0.6329], ["H", "16b", -0.0009, 0.3535, 0.5967], ["H", "16b", 0.0297, 0.4219, 0.1188], ["H", "16b", 0.0522, 0.268, 0.4263], ["F", "16b", 0.1162, 0.2676, 0.7408]], "relaxed_in": "r²SCAN+rVV10", "starting_structure": "a measured one from the Crystallography Open Database"}}, "ground_state": {"method": "r²SCAN+rVV10", "program": "dft", "energy_above_hull_meV_per_atom": 281, "magnetic_order": "none"}, "notes_on_the_results": {"notes": ["The layer changes its shape when it's freed, with atoms moving by up to 0.7 Å.", "The crystal's layers may have a better stacking, from which peeling would take more, but the search for it didn't settle.", "The layer's gap comes out indirect, with its valence top at Γ and its conduction bottom at k = (0.5, −0.5), but by under 0.1 eV, too little for the method to settle.", "In HSE06, by the DFT code, at the same positions and without spin–orbit coupling, the layer's gap is 4.64 eV, direct or nearly so. The crystal's gap in HSE06 is 4.61 eV."]}, "run_times": {"this_property": ["r²SCAN+rVV10 single point, 8 runs: from 8 s (27 atoms, 9 k-points, cell with vacuum) to 16 s (54 atoms, 3×3×3 k-mesh) on 16 vCPUs, summing to 90 s.", "r²SCAN+rVV10 relaxation in a fixed cell, 5 runs (27 atoms, 9 k-points, cell with vacuum): from 15 s (6 steps) to 39 s (14 steps) on 16 vCPUs, summing to 2.0 min.", "r²SCAN+rVV10 single point with band energies, 2 runs (27 atoms, 9 k-points, cell with vacuum): 21 s (bands at 20 k-points) and 34 s (bands at 41 k-points) on 16 vCPUs (AMD EPYC).", "HSE06 single point with band energies (27 atoms, 9 k-points, bands at 3 k-points, cell with vacuum): 24 s on 32 vCPUs (AMD EPYC).", "HSE06 single point with band energies (54 atoms, 12 k-points, bands at 1 k-point): 39 s on 16 vCPUs (AMD EPYC).", "Together these used 94 vCPU-minutes."]}}